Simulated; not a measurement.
{"formula": "Cu2CdSnSe4", "space_group": "I-42m", "property": "relaxed structure and ground state", "method": {"name": "revPBE+D3", "program": "dft", "in_general": "The crystal is relaxed with density functional theory in a plane-wave PAW code, using revPBE+D3, with spin. That is revPBE, a GGA functional, with the D3(BJ) correction for dispersion forces. DFT starts from a learned potential's guess (PET-MAD or PET-OMat) where that lies near the starting structure, and from the starting structure too where the guess goes far. A few collinear magnetic orders are tried wherever a moment survives, and the relaxation keeps the starting symmetry unless such an order lowers it. All this is at 0 K, for perfectly ordered crystals, without zero-point energy, spin–orbit coupling or a Hubbard U."}, "structure": {"cell": {"a": 5.807, "c": 11.353}, "sites": [["Cu", "4d", 0, 0.5, 0.25], ["Cd", "2a", 0, 0, 0], ["Sn", "2b", 0, 0, 0.5], ["Se", "8i", 0.2456, 0.2456, 0.3583]], "relaxed_in": "revPBE+D3", "starting_structure": "a measured one from the Crystallography Open Database", "before_relaxation": {"space_group": "I-42m", "cell": {"a": 5.834, "c": 11.404}, "sites": [["Cu", "4d", 0, 0.5, 0.25], ["Cd", "2a", 0, 0, 0], ["Sn", "2b", 0, 0, 0.5], ["Se", "8i", 0.2379, 0.2379, 0.3624]]}}, "values": {"volume_Å3_per_atom": 23.93, "density_g_per_cm3": 5.85, "formation_energy_eV_per_atom": -0.247, "band_gap_eV": 0.0, "magnetic_order": "none"}, "measured": ["Measured at an unlisted temperature: a = 5.834 Å and c = 11.404 Å (Olekseyuk et al., Journal of Alloys and Compounds 340, 141, 2002; COD 1531985). The relaxed volume is 1.4% smaller. In the measured cell, the relaxed fractional coordinates put every atom within 0.08 Å of its measured place."], "notes_on_the_results": {"notes": ["Relaxed Cu₂CdSnSe₄: space group I-42m, 8 atoms in the primitive cell, 23.93 Å³ per atom, 5.85 g/cm³", "Neighbours: Cu has 4 Se at 2.39 Å [CuSe₄ tetrahedron, angles 105 to 118°]. Cd has 4 Se at 2.64 Å [CdSe₄ tetrahedron, angles 105 to 112°]. Sn has 4 Se at 2.58 Å [SnSe₄ tetrahedron, angles 103 to 113°]. Se has 2 Cu at 2.39 Å, 1 Sn at 2.58 Å and 1 Cd at 2.64 Å.", "Formation energy: −0.247 eV per atom, from fcc Cu (space group Fm-3m), hcp Cd (space group P6_3/mmc), white Sn (space group I4_1/amd; revPBE+D3 puts this form 96 meV per atom lower than grey Sn) and trigonal Se (space group P3_121).", "Magnetism: no moments. No lower state came from starting with parallel spins.", "Band gap (revPBE+D3): none, or under 0.05 eV, as the valence and conduction bands touch or nearly do. The density of states at the Fermi level, averaged over about 0.1 eV, is under 0.02 per eV per atom."]}, "run_times": {"this_calculation": ["revPBE+D3 single point, 5 runs (8 atoms): from 12 s (200 k-points, spin-polarised, light settings) to 26 s (432 k-points) on 4 vCPUs (Intel Xeon), summing to 89 s.", "revPBE+D3 relaxation (8 atoms, 200 k-points, 5 steps): 26 s on 4 vCPUs (Intel Xeon).", "revPBE+D3 single point with band energies, 3 runs (8 atoms, 245 k-points): from 11 s (bands at 14 k-points) to 20 s (bands at 105 k-points) on 4 vCPUs (Intel Xeon), summing to 45 s.", "revPBE+D3 single point with band energies (8 atoms, 245 k-points, bands at 336 k-points): 30 s on 16 vCPUs (Intel Xeon).", "s-dftd3, D3 dispersion energies at several volumes (8 atoms): 1 s on 4 vCPUs (AMD EPYC).", "Together these used 19 vCPU-minutes."]}}